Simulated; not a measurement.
{"formula": "Mg2Pd5In", "space_group": "Pbam", "property": "orbital make-up of the electronic states", "method": {"name": "r²SCAN, with Löwdin's projections of the states", "program": "our DFT code", "known_error": "In our tests on 61 crystals, our DFT code and VASP agreed within 0.05 eV on a centre and 1 point on a share nine times in ten, but another choice of orbitals often changes a share by 10 to 60% of itself, and typically moves a centre by 0.1 eV, or by 0.3 for an early metal's d and 0.7 for a metal's p."}, "notes": ["Our DFT code projects the states on free atoms' orbitals, made orthogonal by Löwdin's method, and our own script averages over energy, so counts and shares are approximate.", "A shell's centre is the mean energy of the middle 80% of its filled states, over all its element's atoms, and its marks are the means around their 10% and 90% points. Its count includes its share of the bonds, so a formally empty shell has one too.", "Energies are from the Fermi level, and states are counted down to −12 eV, or −17 for In 5s and In 5p. A shell may have gaps between its marks, so its centre is a mean and needn't be a level. Weight in a distant band can pull a mark far out, and the centre too.", "Densities of states are of both spins, and are converged to about 5%, except beside narrow peaks and in dips. Those at the Fermi level are averaged over about 0.1 eV, so beside a steep edge they take in its tail.", "The rest of the states lies in shells that aren't named, such as most elements' outer s, or in no orbital, as between the atoms. Most metals' empty p shells aren't projected on, so their neighbours' counts and shares take in part of that weight.", "These states are calculated without spin–orbit coupling, which would split In 5p."], "values": {"filled_shells": {"Pd 4d": {"electrons_per_atom": 9.5, "centre_eV": -2.69, "lower_mark_eV": -4.3, "upper_mark_eV": -1.1}, "In 5s": {"electrons_per_atom": 1.2, "centre_eV": -6.29, "lower_mark_eV": -7.9, "upper_mark_eV": -1.7}, "In 5p": {"electrons_per_atom": 2.4, "centre_eV": -3.22, "lower_mark_eV": -5.4, "upper_mark_eV": -0.5}}, "states_at_the_fermi_level_per_eV_per_atom": 0.21, "mean_states_per_eV_per_atom_in_ranges_from_the_fermi_level": {"−1.5 to 0 eV": 0.83, "−0.3 to 0 eV": 0.27, "0 to 0.3 eV": 0.18, "0 to 1.5 eV": 0.25}, "shares_at_the_fermi_level_percent": {"Pd 4d": 38, "In 5p": 24, "In 5s": 2, "the rest": 36}, "states_at_the_fermi_level_per_eV_per_atom_of_its_element": {"Pd 4d": 0.12, "In 5s": 0.041, "In 5p": 0.39}}, "structure": {"cell": {"a": 5.547, "b": 10.949, "c": 4.164}, "sites": [["Mg", "4g", 0.1846, 0.1394, 0], ["Pd", "2b", 0, 0, 0.5], ["Pd", "4g", 0.2039, 0.3846, 0], ["Pd", "4h", 0.0655, 0.7464, 0.5], ["In", "2d", 0, 0.5, 0.5]], "relaxed_in": "r²SCAN", "starting_structure": "a calculated one from the Alexandria database"}, "ground_state": {"method": "r²SCAN", "program": "our DFT code", "energy_above_hull_meV_per_atom": 0, "magnetic_order": "none"}, "notes_on_the_results": {"notes": ["Within 1.5 eV of the Fermi level the density of states, per eV and atom and averaged over about 0.1 eV, is highest (1.53) at −1.35 eV. Within 1.5 eV of the Fermi level it is lowest (0.16) at +0.40 eV."]}, "run_times": {"this_property": ["Our DFT code, r²SCAN single point with density of states (16 atoms, 252 k-points, 1,152-point k-mesh for the density of states): 77 s on 16 vCPUs (Intel Xeon)."]}}